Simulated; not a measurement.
{"property": "capture of carriers at a defect's level", "host": "Hf₀.₅Zr₀.₅O₂ in hafnia's polar orthorhombic form, with Hf and Zr in alternate (001) planes", "formula": "HfZrO4", "space_group": "Pc", "defect": "an interstitial O next to an interstitial O", "symbol": "O_i–O_i", "level": "(-2/-3)", "method": "Every value is calculated by DFT, and not measured, in our plane-wave PAW DFT code. Each is under its method's name: the screened hybrid HSE06; DD-r²SCAN, which is r²SCAN with a share of 1/ε∞ = 0.205 of unscreened exact exchange; the middle-range hybrid HISS; or plain r²SCAN, whose gap is too narrow. The cell has 144 sites, on r²SCAN's lattice, with one mean-value k-point and smooth cutoffs centred on 510 eV (HSE06 and HISS) and 540 eV (DD-r²SCAN and r²SCAN). Each charge's start came from a search of many sites, shapes and spins in r²SCAN and HSE06, on an earlier build. HSE06 relaxed those starts. To find two states that a downhill path joins, one charge's structure is then given the other charge and relaxed. Each method relaxed both states at those spins, and followed each along the line through the minima, with closed shells kept unpolarised. Lower electronic states were searched for at both minima's structures, and not at the other points. The points take a looser SCF tolerance than the default, which moved a test's energy by under 0.2 meV. Where the carrier leaves its orbital on the defect, the difference of the two curves is extended as a straight line. Levels have Kumagai and Oba's correction (Phys. Rev. B 89, 195205), and count from that method's own band edges. The ions beyond the cell are added, as a second vibration that a point charge displaces, to the relaxation energies, Huang–Rhys factors, light, barriers and cross-sections. Cross-sections follow Alkauskas, Yan and Van de Walle (Phys. Rev. B 90, 075202), on each method's anharmonic curves. All take HSE06's electron–phonon coupling with the bands within 26 meV of the edge, uncorrected for the cell's charge, and a point charge's Sommerfeld factor at HSE06's harmonic mean mass. That analysis is by our own code. There is no spin–orbit coupling, dispersion term, vibrational entropy or narrowing of the gap by vibrations.", "lab_check": {"result": "This kind missed most of the marks that were set before it was compared with measurements. Only its levels passed. The figures are HSE06's, mostly for Si, Ge and GaN, and no gate oxide or silicon nitride was checked.", "levels": "Passed in HSE06 and DD-r²SCAN, and missed in the other two. 55 of 57 were found, and missed by 0.13 eV on average (10% of the gap), and by up to 0.67. DD-r²SCAN's missed by 0.13, HISS's by 0.18 and r²SCAN's by 0.28. Differences within a host missed by 0.14 eV, which is 90% of their mean size, though those over 0.2 eV had the right sign in 93% of pairs. The only three in oxides (Ga₂O₃ and ZnO) were all about 0.4 eV too shallow (34 to 71% of their depth). HSE06's gaps of GaN and AlN are 8% too narrow, and the other hybrids' 5 to 16% too wide. Oxides' gaps may be further off.", "relaxation_energies": "Missed. 20 were too large by 0.17 eV on average (53% of the measured mean), as an offset and not a factor, and the other hybrids' were larger still. In GaN about 0.07 eV of that comes from how the measured ones are defined. Changes within a host were good to 28%, and those over 0.1 eV had the right sign in 96% of pairs. Ten phonon energies were 37% too low, largely as they leave out the ions beyond the cell.", "light": "Missed. All 16 energies were too low, by 0.45 eV on average (17%; DD-r²SCAN's missed by 12% and HISS's by 11%) and by up to 1.3 in ZnO, though changes over 0.2 eV within a host all had the right sign. Ten widths in GaN were within 11% on average, but their order was unreliable.", "cross_sections": "Missed badly. 30 of 44 got a value. The 16 that release under three times their relaxation energy were off by a median factor of 10, and by up to 10⁵. The other 14 were off by a median factor of about 6,000, and by up to 10¹⁰ or more, nearly all too low, as were all 7 at attractive centres.", "barriers": "Missed. The cross-sections' own had a value for only 11, which missed by 0.02 eV on average, or as much as their size. Of the 16 classical barriers on the curves, 8 were under 0.1 eV, and the rest were 0.12 to 2.3 eV. So a high barrier or a small cross-section here doesn't show that the real capture is slow."}, "known_error": "A random sample, of 69 levels of 25 defects, was repeated in HSE06 in a cell about twice as large, at one k-point. In gaps over 2 eV the levels moved by 0.3% of the gap on average, the relaxation energies by 1.5% of their mean and the barriers by 5% of theirs. In narrower gaps those were 1.3%, 7% and 27%, the last mostly in a few cases. Cross-sections typically moved under twofold, but at worst by over 10⁵ (in Ge). By the later, fuller set of those repeats, about one in nine distances between the minima, and one in seven Huang–Rhys factors, moved by 10% or more. Searching 26 crossings in all coordinates changed their barriers by about 20% of their mean, and lowered 5 by over 0.1 eV. In a small cell, VASP's HSE06 repeated 172 sums of the two relaxation energies to 0.3% of their mean in the wider gaps, and to 0.5% in the narrower. In one more it ended in another electronic state, and was 55% higher. A barrier that rests on an extended curve is rough. Searching 61 defects again, with three times the random moves, found a lower state at 7 of their 183 stable charges (4%).", "definitions": "Q is the mass-weighted distance along the straight line from the higher charge's minimum (x = 0) to the lower's (x = 1). A charge's relaxation energy is its energy at the other's structure above its own minimum. Its phonon energy is from the cell's curvature along Q about that minimum, and its Huang–Rhys factor counts the phonons in its relaxation. A barrier on the curves is the least classical energy at which the two states meet, with the carrier at its band's edge. Tunnelling or a crossing off the line can make a real activation energy far lower, and a repulsive centre's field adds to it. Marcus's is (released − λ)²/4λ, for the mean relaxation energy λ, where the two are within twofold. A capture is inverted if it releases more than the final charge's relaxation energy. Light's energies are vertical ones, between the level and that band's edge. They're given where they lie in the gap and both charges keep the carrier on the defect, and don't show that it glows. A width is at half height, for a Gaussian. It takes one vibration along the line for all those in the cell, and so is narrower than they would give wherever soft and stiff ones both take part. A cross-section is for direct capture by many phonons alone, into one final structure, and is the coefficient over √(3kT/m), with the density-of-states mass. It leaves out capture through excited or hydrogen-like states, other vibrations, Auger capture and light, so a real one can be far larger. The carrier is taken to be in its band, though many oxides trap holes by themselves. A host's atom between the sites, with an empty site beside it, has sometimes just swung aside by about 1 Å, with its bonds whole. A small v is a vacancy.", "notes_with_values_in_HSE06_unless_they_name_another_method": ["In this host HSE06 traps a hole with no defect, about 0.35 eV from its band's edge. So a defect binds one only by as much as its level is deeper than that.", "Some of these results are doubtful; see the notes after them."], "band_gap_eV": {"HSE06": 5.62, "DD-r²SCAN": 6.33, "HISS": 6.49, "r²SCAN": 4.47}, "level_above_valence_band_eV": {"HSE06": 2.05, "DD-r²SCAN": 2.23, "HISS": 2.65, "r²SCAN": 0.98}, "distance_between_the_minima_u½Å": {"HSE06": 3.81, "DD-r²SCAN": 3.85, "HISS": 3.89, "r²SCAN": 4.02}, "longest_move_of_an_atom_Å": {"HSE06": 0.41, "DD-r²SCAN": 0.42, "HISS": 0.45, "r²SCAN": 0.41}, "part_of_each_relaxation_energy_from_ions_beyond_the_cell_eV": 0.29, "states": [{"charge": -2, "net_spin_μB": 0, "structure_in_HSE06": "One O lies between the sites, with 2 Zr at 2.02 to 2.15 Å, 1 Hf at 2.07 Å and 5 O at 2.33 to 2.57 Å. One O lies between the sites, with 1 O at 1.44 Å, 2 Hf at 2.11 to 2.17 Å and 1 Zr at 2.44 Å. One O lies between the sites, with 2 Zr at 2.02 to 2.25 Å, 1 Hf at 2.04 Å and 3 O at 2.45 to 2.55 Å. A 3-fold site of O is empty, 3.81 Å from the O, 1.31 Å from the O and 1.44 Å from the O. Of the host's other atoms, these have drawn together: Zr–O from 3.45 to 2.54 Å, O–Hf from 3.28 to 2.30 Å and Hf–O from 3.28 to 2.23 Å. Of the host's other atoms, these have drawn apart: Zr–O from 2.26 to 3.17 Å.", "relaxation_energy_eV": {"HSE06": 2.2, "DD-r²SCAN": 2.24, "HISS": 2.88, "r²SCAN": 1.16}, "phonon_energy_meV": {"HSE06": 64, "DD-r²SCAN": 65, "HISS": 71, "r²SCAN": 56}, "Huang_Rhys_factor": {"HSE06": 33.0, "DD-r²SCAN": 34.0, "HISS": 40.0, "r²SCAN": 19.0}}, {"charge": -3, "net_spin_μB": 1, "structure_in_HSE06": "One O lies between the sites, with 2 Zr at 2.02 to 2.13 Å, 1 Hf at 2.07 Å and 5 O at 2.33 to 2.59 Å. One O lies between the sites, with 2 Hf at 2.09 Å, 5 O at 2.12 to 2.67 Å and 1 Zr at 2.40 Å. One O lies between the sites, with 2 Zr at 2.04 to 2.15 Å, 1 Hf at 2.07 Å and 4 O at 2.38 to 2.59 Å. A 3-fold site of O is empty, 3.83 Å from the O, 1.06 Å from the O and 1.60 Å from the O. Of the host's other atoms, these have drawn together: Zr–O from 3.45 to 2.49 Å, O–Hf from 3.28 to 2.27 Å and Hf–O from 3.28 to 2.21 Å. Of the host's other atoms, these have drawn apart: Zr–O from 2.26 to 3.09 Å.", "relaxation_energy_eV": {"HSE06": 3.81, "DD-r²SCAN": 3.99, "HISS": 4.14, "r²SCAN": 3.58}, "phonon_energy_meV": {"HSE06": 35, "DD-r²SCAN": 34, "HISS": 35, "r²SCAN": 29}, "Huang_Rhys_factor": {"HSE06": 100.0, "DD-r²SCAN": 110.0, "HISS": 110.0, "r²SCAN": 120.0}}], "electron_capture": {"reaction": "O_i–O_i(-2) + e⁻ → O_i–O_i(-3)", "centre": "repulsive", "energy_released_eV": {"HSE06": 3.57, "DD-r²SCAN": 4.11, "HISS": 3.84, "r²SCAN": 3.48}, "barrier_rests_on_an_extended_curve_in": "HSE06, DD-r²SCAN and HISS", "barrier_on_the_curves_eV": {"HSE06": 0.01, "DD-r²SCAN": "0.0 to 0.2, by where the extension begins", "HISS": 0.02, "r²SCAN": 0.0}, "Marcus's_barrier_eV": {"HSE06": 0.03, "DD-r²SCAN": 0.08, "HISS": 0.01}, "emitted_light_eV": {"DD-r²SCAN": 0.11}, "no_cross_section": "No usable electron–phonon coupling was obtained."}, "hole_capture": {"reaction": "O_i–O_i(-3) + h⁺ → O_i–O_i(-2)", "centre": "attractive", "energy_released_eV": {"HSE06": 2.05, "DD-r²SCAN": 2.23, "HISS": 2.65, "r²SCAN": 0.98}, "barrier_on_the_curves_eV": {"HSE06": 0.01, "DD-r²SCAN": 0.0, "HISS": 0.02, "r²SCAN": 0.03}, "Marcus's_barrier_eV": {"HSE06": 0.08, "DD-r²SCAN": 0.06, "HISS": 0.05}, "absorbed_light_that_frees_the_carrier_eV": {"DD-r²SCAN": 6.22}, "doubts_on_the_cross_section": "The coupling was taken at a minimum beyond the stretch over which the curves follow one orbital, so it may be another orbital's. A value over 1.7e-14 cm² passes what s-wave scattering allows at 300 K, so it only shows that the capture is very fast.", "direct_multiphonon_cross_section_at_300_K_cm²": {"HSE06": 2.3e-13, "DD-r²SCAN": 2.9e-13, "HISS": 1.5e-13, "r²SCAN": 2e-13}, "its_range_among_the_hybrids_in_decades": 0.3, "in_HSE06": {"coupling_eV_per_u½Å": 0.013, "coupling_taken_at": "O_i–O_i(-2)", "Sommerfeld_factor_at_300_K": 27.0, "coefficient_at_300_K_cm³_per_s": 1.7e-06, "cross_section_cm²": {"150 K": 4.8e-13, "450 K": 1.4e-13}, "its_activation_energy_near_300_K_eV": -0.03}}, "agreement_between_methods": {"the_level_lies": {"in the gap's lower half": "HSE06, DD-r²SCAN, HISS and r²SCAN"}, "the_lower_barrier_on_the_curves_is": {"neither, within 0.05 eV or both too high": "HSE06, HISS and r²SCAN"}, "the_electron's_capture_is": {"not inverted": "HSE06, HISS and r²SCAN", "inverted": "DD-r²SCAN"}, "the_hole's_capture_is": {"not inverted": "HSE06, DD-r²SCAN, HISS and r²SCAN"}, "range_of_λ_among_the_hybrids_as_percent_of_its_mean": 16}, "atoms_in_HSE06": {"orbital_that_takes_the_carrier": "By Löwdin's projections at x = 0.5 and one k-point, which can make like atoms differ, it has 44% on O2 (mostly p) and 38% on O4 (mostly p), and 1% on the half of the atoms that is furthest from the defect.", "bonds_and_near_distances_that_change_most_Å_from_-2_to_-3": ["O4–O2 1.443 → 2.120", "O4–Zr5 2.243 → 2.097", "Hf3–O10 2.099 → 2.202", "Zr4–O4 2.238 → 2.136", "Zr1–O3 2.248 → 2.151", "O9–Zr1 2.402 → 2.498"], "columns": "atom | place at x = 0, in Å from the defect's middle | move to x = 1, in Å | moments at x = 0 and 1, in μB | Bader charges likewise", "nearest_atoms": ["O1 | 2.51 -0.52 -1.03 | 0.02 0.04 0.01 | 0.00 0.00 | -1.32 -1.32", "O2 | -1.38 -0.01 1.47 | 0.30 -0.17 -0.22 | 0.00 0.56 | -0.71 -0.99", "O3 | -0.07 0.58 -0.64 | 0.07 0.10 -0.12 | 0.00 0.06 | -1.33 -1.31", "O4 | -2.25 0.00 2.62 | -0.17 -0.13 0.27 | 0.00 0.32 | -0.77 -1.18", "Zr1 | 1.90 1.37 -1.39 | 0.02 0.03 -0.04 | 0.00 0.00 | 2.71 2.71", "Zr2 | -0.35 -1.08 -1.76 | 0.01 0.01 0.00 | 0.00 0.00 | 2.73 2.72", "Hf1 | -0.13 1.71 1.06 | -0.01 -0.04 -0.02 | 0.00 0.00 | 2.75 2.75", "Hf2 | 2.49 -1.01 0.97 | -0.01 0.00 0.01 | 0.00 0.00 | 2.76 2.75", "Hf3 | -3.03 -1.19 0.90 | 0.10 0.07 0.10 | 0.00 0.00 | 2.73 2.75", "Zr3 | 4.57 -0.93 -1.49 | -0.01 0.00 0.00 | 0.00 0.00 | 2.72 2.71", "O5 | -1.80 -2.18 -0.38 | 0.01 -0.01 0.02 | 0.00 0.01 | -1.40 -1.40", "O6 | 3.31 0.60 -2.91 | -0.01 -0.02 -0.03 | 0.00 0.00 | -1.35 -1.35", "O7 | 0.25 0.79 3.06 | -0.04 0.04 0.05 | 0.00 0.01 | -1.34 -1.34", "O8 | 3.55 -2.58 -0.29 | -0.01 0.01 -0.01 | 0.00 0.00 | -1.38 -1.38", "Zr4 | -0.47 -1.07 3.48 | -0.08 0.05 -0.04 | 0.00 0.00 | 2.72 2.73", "O9 | 1.79 0.93 0.97 | -0.02 -0.01 0.05 | 0.00 0.00 | -1.36 -1.36", "Zr5 | -3.20 1.82 3.52 | 0.02 -0.10 -0.01 | 0.00 0.01 | 2.72 2.73", "O10 | -4.47 -2.08 -0.34 | 0.04 0.03 0.02 | 0.00 0.00 | -1.39 -1.40"]}, "curves_in_HSE06": {"columns": "x | Q in u½Å | the cell's energy in eV above its own minimum, of O_i–O_i(-2) | of O_i–O_i(-3). Brackets mark a point that the curve leaves out, as one charge's electrons are changing their state there or before it, and a dash one that wasn't obtained.", "points": ["-0.46 | -1.76 | 2.663 | –", "-0.36 | -1.39 | 1.449 | –", "-0.26 | -0.98 | 0.627 | –", "-0.18 | -0.69 | 0.276 | (4.056)", "0.00 | 0.00 | 0.000 | (3.520)", "0.25 | 0.95 | 0.315 | 1.906", "0.50 | 1.91 | 0.934 | 0.718", "0.75 | 2.86 | 1.519 | 0.152", "1.00 | 3.81 | 1.916 | 0.000", "1.23 | 4.69 | 2.169 | 0.097", "1.59 | 6.06 | (2.561) | 0.531", "2.01 | 7.67 | (3.334) | 1.401", "2.40 | 9.15 | – | 2.675"]}, "host_crystal": {"primitive_cell_Å": ["0.0000 5.0511 0.0000", "-0.0077 0.0000 5.0781", "5.2654 0.0000 -0.0080"], "supercell_matrix": [[-2, 1, -1], [1, -2, -1], [-1, -2, 1]], "nearest_image_Å": 12.5, "means_over_directions_in_r²SCAN": {"optical_permittivity": 4.88, "static_permittivity": 23.6, "mean_longitudinal_optical_phonon_meV": 83}, "masses_of_one_band_and_valley_in_HSE06": {"electron": {"density_of_states": 1.8, "harmonic_mean": 1.8}, "hole": {"density_of_states": 2.5, "harmonic_mean": 1.7}}}, "notes_on_the_results": {"notes_with_values_in_HSE06_unless_they_name_another_method": ["This O_i–O_i(-2) lies 0.60 eV above the lowest that was found at that charge, and so is metastable. The level between the two charges' lowest states is at 2.65 eV from the valence band's edge.", "O_i–O_i(-2) is never the lowest charge (a negative U), by at least 0.07 eV: 0 and -4 are equal at 2.21 eV from the valence band's edge.", "At the other charge's structure O_i–O_i(-2) has a lower electronic state than the one whose values are given: by 0.40 eV in HSE06 (net spin 0 μB), 0.52 eV in DD-r²SCAN (net spin 0 μB), 0.58 eV in HISS (net spin 0 μB) and 0.22 eV in r²SCAN (net spin 0 μB).", "O_i–O_i(-3) is never the lowest charge (a negative U), by at least 0.51 eV: 0 and -4 are equal at 2.21 eV from the valence band's edge.", "In HSE06, DD-r²SCAN, HISS and r²SCAN the charge correction of O_i–O_i(-3) is large or fits poorly, so the level is less sure.", "In HSE06, DD-r²SCAN and HISS the carrier changes its orbital on the defect between the minima. The curves keep to one orbital, so barriers beyond that change are less sure."]}, "run_times": ["HSE06 relaxation and search for lower electronic states in our DFT code, 4 runs (146 atoms): 26 to 61 s each on one H100.", "HSE06 in our DFT code: both charges' relaxations, the points of both curves, and the searches for lower electronic states (146 atoms): 211 s on one H100.", "HSE06 relaxation of the perfect supercell, and band edges in the primitive cell, in our DFT code (144 atoms): 24 s on one H200.", "HSE06 electron–phonon couplings with the band edges in our DFT code (146 atoms): 69 s on one H100.", "DD-r²SCAN in our DFT code: both charges' relaxations, the points of both curves, and the searches for lower electronic states (146 atoms): 295 s on one H100.", "DD-r²SCAN relaxation of the perfect supercell, and band edges in the primitive cell, in our DFT code (144 atoms): 24 s on one H200.", "HISS in our DFT code: both charges' relaxations, the points of both curves, and the searches for lower electronic states (146 atoms): 273 s on one H100.", "HISS relaxation of the perfect supercell, and band edges in the primitive cell, in our DFT code (144 atoms): 34 s on one H200.", "r²SCAN in our DFT code: both charges' relaxations, the points of both curves, and the searches for lower electronic states (146 atoms): 1,302 s on 32 vCPUs (AMD EPYC 9755).", "r²SCAN relaxation of the perfect supercell, and band edges in the primitive cell, in our DFT code (144 atoms): 17 s on 32 vCPUs (AMD EPYC)."]}